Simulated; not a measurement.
{"material": "amorphous P₂Zn₂O₇ on 4H-SiC", "family": "amorphous insulators on GaN and silicon carbide", "design": {"channel": "4H-SiC", "host": "P", "guest": "Zn", "share": 0.5, "nitrogen": 0}, "what": "one cell of amorphous P₂Zn₂O₇", "formula": "Zn22O77P22", "method": "Quenched from the melt with the learned potential PET-MAD, which also gave the vibrations, and relaxed with its cell in r²SCAN (our DFT code). The gap with vibrations is from one snapshot, so its difference from the gap at rest is noisy. A gap is at Γ. It passes over one filled level for every 20 anions, and up to as many empty ones that are spread over fewer than ten atoms. The optical permittivity is from r²SCAN in VASP.", "check_against_measurements": {"summary": "Barriers for holes were compared with 18 photoemission values from three groups, mostly of simple oxides on GaN. A change of insulator within one group's values was 0.63 eV off, against 1.03 eV for predicting no change, but among the metal oxides alone it was hardly better than predicting no change. Barriers for electrons failed the same check (1.6 eV off, no better than no change), and oxynitrides, the interface's own dipole and the other properties are unchecked.", "properties": {"barrier for holes": {"bar": "missed, with an error in a change of 0.63 eV, where 0.5 was allowed and predicting no change gives 1.03", "least_change_taken_as_resolved": "0.65 eV"}}, "failed": {"barrier for electrons": "an error in a change of 1.63 eV, against a bar of 0.50 and 1.60 for predicting no change"}}, "known_limit": "Against 12 measured cases on GaN and SiC, ten of this method's conduction edges were within about 0.8 eV, as often high as low. MgO's was about 3 eV too low, and that of an oxide of Al and Ti 1.5 eV too high. So a change in the barrier for electrons between insulators was no better than predicting none.", "caveats": ["By our own rule, a cell is partly crystallised if its cations' strongest Bragg peak is over half a perfect crystal's. Glassy ones have 0.15 to 0.4 of it, and some lie between.", "The hybrid's gaps of these glasses can miss those of real films by about 2 eV either way. Silica's is 9.9 eV against a measured 8.9 (Afanas'ev and Stesmans, 2000), and MgO's barriers on GaN are 2.3 eV for holes and 0.1 for electrons, against a measured 1.2 and 2.8 (Supardan and colleagues, 2019)."], "quench_ps": 14.4, "partly_crystallised": false, "density_g_cm3": 2.941, "optical_permittivity_zz": 2.298, "gap_ev": {"r2scan": 3.7, "hse06": 5.007, "dielectric_dependent_pbe0": 7.725, "dielectric_dependent_pbe0_with_vibrations": 7.22}, "cations": {"P": {"anions_around": 4.0, "median_bond_angstrom": 1.536}, "Zn": {"anions_around": 3.955, "median_bond_angstrom": 1.958}}, "largest_force_left_ev_angstrom": 0.05, "structure_from_learned_potential": {"lattice_angstrom": [[12.402, 0.0, 0.0], [0.0, 12.402, 0.0], [0.0, 0.0, 12.402]], "sites_fractional": [["P", 0.1805, 0.0267, 0.643], ["Zn", 0.2733, 0.7827, 0.5918], ["O", 0.8072, 0.431, 0.5777], ["P", 0.865, 0.7381, 0.042], ["O", 0.3547, 0.1453, 0.3882], ["O", 0.0833, 0.1215, 0.0682], ["O", 0.9597, 0.6659, 0.0977], ["Zn", 0.8076, 0.9179, 0.1953], ["Zn", 0.8791, 0.5373, 0.902], ["O", 0.5347, 0.0651, 0.3588], ["Zn", 0.6268, 0.0181, 0.2536], ["O", 0.88, 0.55, 0.3582], ["P", 0.4166, 0.9365, 0.1498], ["O", 0.792, 0.898, 0.596], ["O", 0.547, 0.8629, 0.812], ["O", 0.2734, 0.9469, 0.6442], ["P", 0.0662, 0.6326, 0.033], ["O", 0.4145, 0.166, 0.9738], ["O", 0.2972, 0.7112, 0.4596], ["Zn", 0.1697, 0.2573, 0.7976], ["O", 0.8232, 0.2923, 0.3859], ["O", 0.985, 0.4811, 0.6629], ["O", 0.8172, 0.5139, 0.7656], ["O", 0.3493, 0.9957, 0.8804], ["O", 0.4583, 0.7004, 0.3302], ["Zn", 0.033, 0.1042, 0.2079], ["O", 0.4226, 0.2728, 0.2438], ["O", 0.8597, 0.0221, 0.7432], ["P", 0.6259, 0.5206, 0.2229], ["O", 0.0096, 0.3333, 0.3127], ["O", 0.8974, 0.1872, 0.224], ["P", 0.7777, 0.012, 0.656], ["P", 0.4149, 0.0395, 0.3552], ["O", 0.384, 0.0332, 0.2244], ["O", 0.6341, 0.6906, 0.6557], ["P", 0.4029, 0.6602, 0.4289], ["O", 0.1357, 0.7358, 0.0315], ["O", 0.1926, 0.124, 0.709], ["Zn", 0.4176, 0.3854, 0.1353], ["Zn", 0.3155, 0.8778, 0.7931], ["O", 0.1534, 0.8356, 0.8143], ["O", 0.0388, 0.0025, 0.9092], ["O", 0.8049, 0.7668, 0.1466], ["P", 0.4378, 0.053, 0.9382], ["O", 0.918, 0.8395, 0.9939], ["P", 0.0214, 0.1169, 0.9619], ["O", 0.458, 0.2743, 0.8017], ["Zn", 0.5059, 0.7464, 0.7176], ["O", 0.4854, 0.6855, 0.5286], ["O", 0.5118, 0.5086, 0.1882], ["O", 0.0322, 0.5897, 0.926], ["O", 0.9632, 0.8117, 0.7527], ["O", 0.8558, 0.6258, 0.6], ["Zn", 0.8688, 0.9751, 0.8934], ["O", 0.3587, 0.7541, 0.7191], ["P", 0.0596, 0.3902, 0.6067], ["O", 0.8576, 0.429, 0.0108], ["O", 0.4689, 0.3055, 0.4397], ["O", 0.7222, 0.2888, 0.0784], ["P", 0.3982, 0.2908, 0.9024], ["P", 0.2148, 0.5377, 0.1968], ["P", 0.003, 0.8599, 0.3186], ["Zn", 0.7926, 0.1535, 0.0927], ["O", 0.1158, 0.5466, 0.108], ["Zn", 0.2435, 0.4607, 0.4295], ["P", 0.8604, 0.5127, 0.6516], ["O", 0.6758, 0.7254, 0.4593], ["O", 0.0475, 0.206, 0.8848], ["O", 0.7033, 0.4868, 0.1244], ["O", 0.7229, 0.0305, 0.1414], ["O", 0.6655, 0.6361, 0.2467], ["O", 0.161, 0.0582, 0.5203], ["O", 0.1035, 0.4515, 0.5049], ["O", 0.2777, 0.6412, 0.1909], ["O", 0.7009, 0.8852, 0.3138], ["O", 0.1561, 0.5295, 0.3066], ["O", 0.8066, 0.6691, 0.9626], ["O", 0.8956, 0.1099, 0.9835], ["O", 0.3177, 0.8749, 0.1173], ["O", 0.123, 0.09, 0.3296], ["Zn", 0.0164, 0.4838, 0.3675], ["O", 0.276, 0.2974, 0.8996], ["Zn", 0.5896, 0.7734, 0.2935], ["Zn", 0.7661, 0.8611, 0.4466], ["Zn", 0.5258, 0.443, 0.4284], ["O", 0.4679, 0.9898, 0.0445], ["O", 0.9072, 0.7957, 0.365], ["Zn", 0.876, 0.2101, 0.5183], ["Zn", 0.7745, 0.461, 0.4282], ["O", 0.7715, 0.1017, 0.5755], ["O", 0.4462, 0.3633, 0.9883], ["O", 0.2735, 0.4385, 0.1669], ["O", 0.6213, 0.537, 0.5146], ["O", 0.5492, 0.0525, 0.8745], ["O", 0.1477, 0.3663, 0.6857], ["O", 0.6588, 0.0009, 0.7118], ["O", 0.0741, 0.9597, 0.6727], ["O", 0.3737, 0.943, 0.4098], ["P", 0.3826, 0.2698, 0.3589], ["P", 0.7829, 0.3915, 0.097], ["O", 0.0873, 0.7908, 0.2659], ["O", 0.0586, 0.9187, 0.4192], ["Zn", 0.8515, 0.762, 0.6591], ["O", 0.9586, 0.9486, 0.242], ["P", 0.6218, 0.9565, 0.8269], ["O", 0.9905, 0.295, 0.5766], ["P", 0.6128, 0.6566, 0.5388], ["P", 0.8981, 0.2944, 0.2867], ["Zn", 0.2165, 0.7793, 0.1815], ["P", 0.0776, 0.836, 0.7151], ["O", 0.6507, 0.4473, 0.321], ["O", 0.1186, 0.7668, 0.6247], ["O", 0.2745, 0.3222, 0.3798], ["O", 0.8486, 0.3825, 0.2064], ["O", 0.7163, 0.9374, 0.8988], ["P", 0.0724, 0.0479, 0.4309], ["O", 0.5129, 0.8802, 0.1969], ["O", 0.3887, 0.5353, 0.4295], ["Zn", 0.8271, 0.6675, 0.2816], ["Zn", 0.0769, 0.8601, 0.9515], ["O", 0.9648, 0.0898, 0.4628]]}, "structure_after_r2scan": {"lattice_angstrom": [[12.538, -0.6, 0.211], [-0.6, 12.427, 0.386], [0.211, 0.386, 12.192]], "sites_fractional": [["P", 0.1794, 0.0673, 0.6325], ["Zn", 0.2991, 0.8147, 0.5425], ["O", 0.7987, 0.4314, 0.582], ["P", 0.8755, 0.7361, 0.0405], ["O", 0.3554, 0.1227, 0.4081], ["O", 0.0868, 0.1411, 0.0649], ["O", 0.9638, 0.6648, 0.0977], ["Zn", 0.7969, 0.9105, 0.188], ["Zn", 0.8845, 0.5451, 0.9002], ["O", 0.5184, 0.028, 0.3634], ["Zn", 0.6056, 0.9839, 0.2476], ["O", 0.8909, 0.5393, 0.353], ["P", 0.3958, 0.9661, 0.1376], ["O", 0.791, 0.8829, 0.5962], ["O", 0.5429, 0.8384, 0.8501], ["O", 0.2865, 0.0298, 0.654], ["P", 0.0703, 0.6422, 0.0297], ["O", 0.4709, 0.1884, 0.8816], ["O", 0.2935, 0.6802, 0.4663], ["Zn", 0.1705, 0.2743, 0.7864], ["O", 0.8323, 0.2785, 0.4011], ["O", 0.9831, 0.504, 0.6389], ["O", 0.8259, 0.5005, 0.7704], ["O", 0.3728, 0.9965, 0.8772], ["O", 0.4571, 0.6873, 0.3365], ["Zn", 0.0213, 0.1101, 0.202], ["O", 0.4062, 0.266, 0.2548], ["O", 0.8679, 0.9903, 0.7459], ["P", 0.6278, 0.4968, 0.2389], ["O", 0.0085, 0.3346, 0.2967], ["O", 0.8887, 0.1796, 0.2299], ["P", 0.7823, 0.9879, 0.6638], ["P", 0.3979, 0.0203, 0.3634], ["O", 0.3626, 0.032, 0.2375], ["O", 0.6135, 0.6816, 0.6737], ["P", 0.3972, 0.6364, 0.4387], ["O", 0.14, 0.7508, 0.026], ["O", 0.155, 0.1747, 0.6644], ["Zn", 0.4076, 0.3821, 0.1412], ["Zn", 0.3286, 0.9171, 0.758], ["O", 0.1739, 0.8494, 0.8027], ["O", 0.0575, 0.0192, 0.9076], ["O", 0.8165, 0.7624, 0.1463], ["P", 0.4582, 0.0711, 0.9202], ["O", 0.9359, 0.8397, 0.9859], ["P", 0.0287, 0.1252, 0.9589], ["O", 0.4447, 0.3737, 0.7883], ["Zn", 0.503, 0.7633, 0.7201], ["O", 0.4733, 0.6617, 0.5404], ["O", 0.5131, 0.4887, 0.2111], ["O", 0.038, 0.6015, 0.9225], ["O", 0.9908, 0.7997, 0.7388], ["O", 0.8438, 0.63, 0.6011], ["Zn", 0.8753, 0.9659, 0.9029], ["O", 0.3851, 0.8202, 0.6689], ["P", 0.0487, 0.4026, 0.6136], ["O", 0.8629, 0.4432, 0.0261], ["O", 0.4653, 0.2855, 0.4512], ["O", 0.7292, 0.2778, 0.069], ["P", 0.4002, 0.3068, 0.8851], ["P", 0.2236, 0.5533, 0.1865], ["P", 0.9908, 0.8668, 0.3186], ["Zn", 0.7946, 0.1467, 0.0867], ["O", 0.1189, 0.5573, 0.1067], ["Zn", 0.2385, 0.434, 0.4261], ["P", 0.8567, 0.515, 0.6492], ["O", 0.6646, 0.7027, 0.4707], ["O", 0.0433, 0.2206, 0.8772], ["O", 0.6924, 0.4593, 0.1343], ["O", 0.716, 0.021, 0.1414], ["O", 0.678, 0.614, 0.2513], ["O", 0.1665, 0.0587, 0.5033], ["O", 0.0971, 0.4379, 0.4959], ["O", 0.2739, 0.6678, 0.1868], ["O", 0.6894, 0.8653, 0.3128], ["O", 0.1704, 0.5151, 0.2995], ["O", 0.8149, 0.6679, 0.9628], ["O", 0.9036, 0.0958, 0.9885], ["O", 0.2943, 0.9097, 0.0984], ["O", 0.1224, 0.0947, 0.3124], ["Zn", 0.0225, 0.4812, 0.3576], ["O", 0.2847, 0.2564, 0.8826], ["Zn", 0.6018, 0.7317, 0.3107], ["Zn", 0.7561, 0.8425, 0.4486], ["Zn", 0.5165, 0.426, 0.4667], ["O", 0.4411, 0.0631, 0.0501], ["O", 0.895, 0.79, 0.3689], ["Zn", 0.8868, 0.2026, 0.5368], ["Zn", 0.7834, 0.4368, 0.4275], ["O", 0.7775, 0.086, 0.5879], ["O", 0.4306, 0.3399, 0.9981], ["O", 0.2895, 0.473, 0.1409], ["O", 0.5999, 0.5176, 0.554], ["O", 0.5747, 0.0335, 0.8958], ["O", 0.1353, 0.3989, 0.6951], ["O", 0.6662, 0.9665, 0.7287], ["O", 0.0859, 0.9772, 0.6775], ["O", 0.3374, 0.9215, 0.4177], ["P", 0.3758, 0.2512, 0.3756], ["P", 0.7808, 0.3833, 0.1031], ["O", 0.0774, 0.808, 0.2682], ["O", 0.0353, 0.9288, 0.4206], ["Zn", 0.874, 0.764, 0.6537], ["O", 0.9472, 0.9508, 0.2373], ["P", 0.6278, 0.9303, 0.8543], ["O", 0.9704, 0.3031, 0.6145], ["P", 0.595, 0.6371, 0.5622], ["P", 0.8958, 0.2846, 0.2903], ["Zn", 0.2041, 0.7956, 0.1773], ["P", 0.102, 0.8512, 0.702], ["O", 0.6493, 0.429, 0.3445], ["O", 0.1507, 0.809, 0.602], ["O", 0.2697, 0.2916, 0.4073], ["O", 0.8313, 0.3664, 0.2189], ["O", 0.7218, 0.9139, 0.9223], ["P", 0.0732, 0.0571, 0.4231], ["O", 0.4863, 0.9014, 0.1668], ["O", 0.3834, 0.5111, 0.4392], ["Zn", 0.8381, 0.6577, 0.283], ["Zn", 0.099, 0.8792, 0.9402], ["O", 0.979, 0.1083, 0.4638]]}, "run_times": ["r²SCAN and HSE06 on the channel's crystal in our DFT code (8 atoms): 8 s on 16 vCPUs (Intel Xeon).", "melt, quench and vibrations of the glass with PET-MAD, 6 runs (121 atoms): 2,062 to 3,114 s each on 4 vCPUs (AMD EPYC).", "r²SCAN relaxation of the glass in our DFT code, 6 runs (121 atoms): 176 to 872 s each on 16 vCPUs (AMD EPYC, Intel Xeon).", "levels of the glass in our DFT code, once with HSE06 and twice with dielectric-dependent PBE0, 6 runs (121 atoms): 403 to 931 s each on 16 vCPUs (AMD EPYC, Intel Xeon).", "melt and quench of the insulator on the channel with PET-MAD, 10 runs (290 atoms): 1,083 to 2,043 s each on 16 vCPUs (AMD EPYC, Intel Xeon).", "r²SCAN relaxation of the stack in our DFT code, 10 runs (386 atoms): 323 to 937 s each on 16 vCPUs (Intel Xeon)."]}